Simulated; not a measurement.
{"formula": "FrH2I", "space_group": "Pmmn", "property": "refractive index and optical absorption", "method": {"name": "r²SCAN with spin–orbit coupling, by independent particles, with the shift that would give HSE06's gap without the coupling, and without excitons, local fields or phonons", "program": "dft", "known_error": "In our tests it missed 15 measured gaps of compounds of Tl, Pb or Bi by 0.4 eV on average, mostly too low, and eight refractive indices were 4% too high."}, "notes": ["Each transition is smeared by 0.1 eV, which limits how well an onset is placed.", "The onsets rest on HSE06's gap, which is too narrow in such halides, and leave out excitons, which lower a real edge and so take back part of that error. In our tests on five, that gap lay from 1.5 eV under the measured edge of absorption to 0.3 above it.", "The remaining notes are on the crystal's structure and ground state.", "Nearly all the compounds of Fr from which the hull is built are copies of like elements' compounds, so a missing competing phase is likelier than usual.", "The gap in r²SCAN+rVV10 is typically 20 to 30% too narrow, by our tests.", "With spin–orbit coupling a gap in r²SCAN+rVV10 is usually too narrow, so it needn't be nearer the real one than the gap without."], "values": {"refractive_index_at_long_wavelengths": 1.72, "electronic_permittivity": 2.97, "refractive_index_at_589_nm": 1.76, "refractive_index_at_589_nm_by_polarisation": {"along a": 1.74, "along b": 1.79, "along c": 1.76}, "birefringence_at_long_wavelengths": 0.044, "birefringence_at_589_nm": 0.049, "abbe_number": 27, "onset_of_direct_absorption_at_1_per_μm_eV": 5.11, "onset_above_band_gap_eV": 0.05, "onset_of_direct_absorption_at_10_per_μm_eV": 5.34, "direct_absorption_at_589_nm_per_μm": 0, "efficiency_of_an_ideal_solar_cell_0.5_μm_thick_by_direct_absorption_percent": 0.0}, "structure": {"origin_choice": 2, "cell": {"a": 5.546, "b": 5.676, "c": 8.034}, "sites": [["Fr", "2a", 0.25, 0.25, 0.2491], ["H", "4e", 0.25, 0.6842, 0.5295], ["I", "2a", 0.25, 0.25, 0.7684]], "relaxed_in": "r²SCAN+rVV10", "starting_structure": "a guess, made by putting other elements into another crystal's structure, with its cell estimated from like compounds, by learned potentials and a fit to DFT's volumes"}, "ground_state": {"method": "r²SCAN+rVV10", "program": "dft", "energy_above_hull_meV_per_atom": 31, "magnetic_order": "none"}, "notes_on_the_results": {"notes": ["Every transition is moved up by 0.49 eV, which without the coupling would make the least direct gap 5.39 eV, as in HSE06. The coupling narrows r²SCAN's least direct gap by 0.28 eV, to 4.61 eV, which the shift makes 5.10 eV. It narrows r²SCAN's band gap by 0.22 eV, and the same change turns the 5.28 eV in HSE06 into 5.05 eV.", "The polarisations' onsets lie close together: their spread, from where one reaches 1 per μm to where all do, is 0.03 eV.", "Up to 12 eV, the mean ε₂, smoothed by 0.1 eV, has a peak of 3.7 at 7.8 eV.", "Without the coupling, by the same functional and shift, absorption would reach 1 per μm at 5.41 eV, which is 0.13 eV above its band gap of 5.28 eV; the index at 589 nm would be 1.75; the Abbe number would be 28.2; a film's efficiency would be 0.0%."]}, "run_times": {"this_property": ["r²SCAN single point, 2 runs (8 atoms): 4 s (36 k-points) and 15 s (150 k-points) on 4 vCPUs.", "r²SCAN single point with band energies, 4 runs (8 atoms, 36 k-points): from 13 s (bands at 7 k-points) to 38 s (bands at 70 k-points) on 4 vCPUs (Intel Xeon), summing to 83 s.", "HSE06 single point with band energies (8 atoms, 24 k-points, bands at 9 k-points): 16 s on 16 vCPUs (Intel Xeon).", "r²SCAN+SOC single point with band energies (8 atoms, 36 k-points, with a search for the band edges over many further k-points): 3.1 min on 16 vCPUs (Intel Xeon).", "r²SCAN+SOC single point with independent-particle optics (8 atoms, 64 k-points, 4,096-point k-mesh for the optics, 90 empty bands): 12 min on 32 vCPUs (AMD EPYC).", "r²SCAN single point with independent-particle optics (8 atoms, 64 k-points, 4,096-point k-mesh for the optics, 45 empty bands): 3.2 min on 16 vCPUs (Intel Xeon).", "r²SCAN single point with independent-particle optics (8 atoms, 72 k-points, 45 empty bands, k·p interpolation between the k-points): 3.1 min on 4 vCPUs (Intel Xeon).", "Together these used 8.2 vCPU-hours."]}}